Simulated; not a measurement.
{"film": "amorphous In–Zn oxide (In:Zn = 1:1)", "defect": "one Cl in place of an O", "series": "Cl atoms in place of O in amorphous In–Zn oxide (In:Zn = 1:1), from site to site", "method": "Plane-wave PAW DFT in our DFT code, at the one k-point (¼, ¼, ¼) and at the film's own fixed lattice. r²SCAN found the structures, with the middle of a smooth cutoff at 330 eV in the searches and then at 540 eV. HSE06, DD-PBE0 and HISS are single points at those structures, at 510 eV. DD-PBE0 has 1/ε∞ = 0.248 of exact exchange, by the film's calculated ε∞, and HISS is a double range-separated hybrid. An even number of electrons was relaxed without spin, and then tested for a lower magnetic state in r²SCAN, but not in the hybrids. \"HSE06, relaxed\" is no single point, but has each structure converged again in HSE06. At each charge DFT relaxed starting structures about the site. Where a first round of those gave a form of the wanted sort, with an even number of electrons, a learned potential proposed more. The lowest form of that sort was taken, which needn't be the lowest in the cell. Where hops were searched, it then settled, step by step, into any lower minimum that it reaches with its charge kept, either over less than 0.2 eV or, if that minimum is no hop away, by a way no higher than its lowest hop. The film wasn't annealed about it. At +1 it's the ion Cl⁻ at the chosen O's site, or within 2.5 Å of it. At −1, r²SCAN searched for a form that traps two further electrons on metals, of which one lies within 4.2 Å of that site or of the ion. Where there is none, or the level (+1/−1) lies over the conduction edge, it's a shallow donor as far as this search shows, and any such trap is at most metastable. Its starts had the ion at or beside its site, so that form and level are for an ion that has had no time to diffuse away. Parting into a neutral vacancy and a distant ion is often lower, and is estimated apart, where both were calculated. That adds the vacancy's formation energy to that of the added ion that is its cell's lowest in r²SCAN, with no interaction or barrier. Charge 0 wasn't searched, since all three traps of one electron that we tested gave it to the band in a larger cell. A formation energy has the Fermi level at the same method's conduction edge, counts Cl from ½Cl₂ and O from ½O₂ at rest, and has Kumagai and Oba's correction for a charge's images. A level (q/q′) is the Fermi level at which those charges' lowest forms tie. Unless they say otherwise, levels are counted from the same method's conduction edge in the perfect cell, with its atoms at rest, so a positive one is in the band. The valence edge is that cell's highest filled level, and a level under it means that the holes would rather be in the band. Two charges' forms may lie at different places, and what is calculated from both then includes the energy of that move. The edges are from a 2×2×2 mesh through Γ. Electrons that spread over more than a quarter of the atoms are the band's, and give no value. Atoms' charges and spins, lengths and harmonic wavenumbers are r²SCAN's, the last with all but the defect's own atoms held. A free energy adds the ideal gases, those atoms' modes and an O₂'s spin states, less the chosen O's three modes for each O of the film that those atoms include or replace, and no other change in the film's vibrations or edges. To see whether the glass itself had relaxed, each of r²SCAN's forms was undone and relaxed, which can miss a gain. A form one hop away wasn't, and may include one. It's the end of a hop that was recorded, and others may end lower. In, Ga and Zn count as bonded to O, F or N within 2.65, 2.35 and 2.5 Å, and to Cl within 0.35 more. Two anions are bonded within 2.1 Å, or 2.3 with Cl. A metal's count of O leaves out an added O₂. Its bond to O is broken or made if it passes that length by 0.15 Å on both sides. Coordinates are in Å from the middle of the defect's anions, or from the O that has most of a lone hole, as are a form's distances to the chosen site and to other forms. The film's change leaves out any atom that is added or taken out, with its bonds.", "film's_making": "The film is modelled by 7 cubic, periodic and stoichiometric cells of 162 atoms, with no surface and no hydrogen of their own. A learned potential cooled each from a melt, at 10 K/ps from 1,900 to 700 K, at no pressure. 5 more of this film's cells were dropped for beginning to crystallise. r²SCAN relaxed the cells to zero pressure, though a cube keeps a shear stress of about 1 GPa, and aged them: it put a vacancy (neutral, and +2) or a proton at each O, or a hydride beside each metal atom, relaxed, undid that and relaxed again, and kept any form that was over 0.04 eV lower with no O–O or metal–metal bond. A wider search can still find lower ones. A sputtered or ALD film isn't made so, and its structure may differ.", "known_errors": "At 30 sites of ten such defects in three compositions, r²SCAN's search was repeated with up to twice the starts and other random shakes. Of their 55 forms, 51 kept their energy within 0.05 eV. The other four differed by 0.3 to 0.5 eV (20 to 35% of r²SCAN's mean gap), two each way, so a search can miss a lower form. The two that fell were among the five traps beside F or Cl, so the level (+1/−1) may well be too high, there by 0.15 eV. In cells four times as large, relaxed again in r²SCAN at the lower cutoff and with no new search, 55 formation energies moved by 0.13 eV, and 39 levels by 0.12 (root mean squares; both about 9% of that gap). Those of charged added O, of two holes and of two trapped electrons moved by up to 0.5. At the same structures, 16 r²SCAN levels differed in VASP by 0.04 eV, and 47 formation energies by 0.08 (root mean squares; 3 and 6% of that gap). At 15 sites this defect's formation energy at +1 was higher there, by 0.13 eV (9%) on average, for a reason that we haven't traced. From each method's conduction edge, 27 two-electron levels of added O, and of N, F or Cl in an O's place, lay on average 0.60 eV higher in r²SCAN than in the RPA with G₀W₀'s edge, and 0.42 higher in HSE06 (20 and 14% of G₀W₀'s gap). DD-PBE0's and HISS's differed from the RPA's by 2 and 4% of it (root mean squares).", "lab_check": "No energy or level of this defect in an amorphous film was compared with a measurement, so those and their trends with composition are unchecked. In crystals, the enthalpies of making ZnCl₂, GaCl₃ and InCl₃ from their metals' oxides and Cl₂, with O₂ given off, were compared with measured ones, at 298 K and with r²SCAN's harmonic modes. HSE06's were 0.06 eV off for each Cl (a root mean square; 25% of these small enthalpies), within our bar of 0.2 eV, r²SCAN's 28%, DD-PBE0's 24% and HISS's 9%. HSE06's changes between metals were off by 12% of the measured changes, within our bar of 50%. None has dispersion, which would lower these open crystals, so errors may cancel there. HSE06's gap of amorphous InGaZnO₄ is 21% under measured ones, and DD-PBE0's and HISS's are 8 to 9% over.", "cell": {"atoms": "In36 Zn36 O90", "side_Å": 12.78, "film's_density_g/cm³": 6.32}, "site": "cell 6, site 82 (In3), an O that was chosen at random, apart from its cell's others", "that_O_in_the_perfect_film": {"its_metals_(and_how_many_O_each_has)": "In at 2.08 Å (5 O), In at 2.12 Å (6 O), In at 2.15 Å (6 O)", "Bader_charge_e": -1.27, "electron's_potential_energy_over_the_mean_at_O_eV": 0.04, "atoms_within_3.5_Å_of_it_xyz": "O 0.00 0.00 0.00; In 1.01 -0.97 -1.54; In -1.12 1.26 -1.28; In -0.01 -0.35 2.12; O -0.57 -0.31 -2.78; O 1.04 -2.19 1.85; O 0.68 2.67 -1.63; O -2.02 -1.12 2.24; O -0.45 1.68 2.73; Zn -3.10 -0.03 0.97; O 2.74 -1.71 -0.43; O 2.14 0.31 2.56; O -1.68 2.93 0.05; O -3.21 0.61 -0.92; Zn 2.80 -1.32 1.48"}, "cell's_gap_eV": {"r²SCAN": 0.87, "HSE06": 1.94, "DD-PBE0": 2.61, "HISS": 2.83, "HSE06, relaxed": 2.01}, "calculated_static_permittivity_in_the_correction": 14.6, "charges": [{"charge": "+1", "starting_structures": "24", "it_is": "a chloride ion", "its_anions": [{"atom": "Cl", "its_metals_(and_how_many_O_each_has)": "In at 2.54 Å (5 O), In at 2.56 Å (5 O), In at 2.72 Å (5 O)", "Bader_charge_e": -0.65}], "from_the_chosen_site_Å": 0.93, "film's_change": {"furthest_move": "O by 1.27 Å", "move_over_0.5_Å": "5 O, 3 In and 2 Zn", "bonds_broken": "2 In–O and 4 Zn–O", "bonds_made": "4 In–O and 4 Zn–O"}, "atoms_within_3.5_Å_xyz": "Cl 0.00 0.00 0.00; In 0.41 0.35 2.48; In -0.72 2.11 -1.26; In 1.75 0.23 -2.07; O 1.58 -1.37 1.96; O -0.21 0.54 -2.87; O -1.62 -0.31 2.44; Zn -2.68 0.76 1.06; O -2.26 -1.45 -1.34; O 1.38 2.25 -1.53; Zn 0.97 -2.84 0.90; O -2.75 1.46 -0.84; O 3.14 -0.66 -0.60; O -0.96 -3.08 0.95", "its_own_atoms'_wavenumbers_cm⁻¹": [302, 180, 167], "formation_energy_eV": {"r²SCAN": 0.68, "HSE06": 1.01, "DD-PBE0": 1.31, "HISS": 1.53, "HSE06, relaxed": 1.05}, "of_which_the_images'_correction_in_r²SCAN_eV": 0.04, "to_add_for_a_free_energy_eV": {"against": "1 bar of Cl₂ and 0.2 bar of O₂"}}, {"charge": "−1", "starting_structures": "43, of which 27 shared their charge with a band, or had no bond to hold it and 1 trapped their charge on other atoms", "it_is": "a chloride ion, with two electrons trapped near it", "its_anions": [{"atom": "Cl", "its_metals_(and_how_many_O_each_has)": "In at 2.51 Å (5 O), In at 2.56 Å (5 O), In at 2.72 Å (3 O)", "Bader_charge_e": -0.66}], "trapped_electrons": {"of_the_highest_filled_level": "In with 3 O has 22% (and gains 0.75 e), Zn with 3 O has 14% (and gains 0.28 e)", "closest_of_those_metals": "In–Zn at 2.57 Å, against 3.71 in the perfect film"}, "from_the_chosen_site_Å": 0.74, "film's_change": {"furthest_move": "In by 0.82 Å", "move_over_0.5_Å": "2 In, 3 O and 3 Zn", "bonds_broken": "1 In–O and 4 Zn–O", "bonds_made": "2 In–O and 5 Zn–O"}, "atoms_within_3.5_Å_xyz": "Cl 0.00 0.00 0.00; In -1.70 0.98 -1.56; In -0.59 -0.89 2.33; In -0.02 -2.12 -1.71; O 0.11 2.25 -1.87; O 1.57 -0.19 2.56; O 1.31 2.68 0.82; Zn 2.20 -1.74 1.31; O 2.15 -2.16 -0.58; O -1.04 1.18 2.74; O -1.16 -0.74 -2.87; O 0.44 -2.65 1.76; In 2.04 1.58 -2.10; O -2.19 2.57 -0.08", "its_own_atoms'_wavenumbers_cm⁻¹": [289, 191, 160], "trapped_electrons'_Kohn–Sham_level_from_the_conduction_edge_eV": {"r²SCAN": 0.0, "HSE06": -0.52, "DD-PBE0": -1.16, "HISS": -0.98, "HSE06, relaxed": -0.62}, "formation_energy_eV": {"r²SCAN": 2.5, "HSE06": 2.43, "DD-PBE0": 2.13, "HISS": 2.41, "HSE06, relaxed": 2.37}, "of_which_the_images'_correction_in_r²SCAN_eV": 0.1, "to_add_for_a_free_energy_eV": {"against": "1 bar of Cl₂ and 0.2 bar of O₂"}}], "between_the_charges'_forms_in_r²SCAN_Å": {"+1 and −1": 1.6}, "levels_from_the_conduction_edge_eV": {"(+1/−1)": {"r²SCAN": 0.91, "HSE06": 0.71, "DD-PBE0": 0.41, "HISS": 0.44, "HSE06, relaxed": 0.66}}, "stablest_of_these_charges_at_the_conduction_edge,_before_any_hop": {"r²SCAN": "+1", "HSE06": "+1", "DD-PBE0": "+1", "HISS": "+1", "HSE06, relaxed": "+1"}, "those_methods_agree_on_it": true, "notes": ["At charge +1, this is the form into which it settled while its hops were searched, 0.31 eV under the first search's lowest in r²SCAN. ", "At charge +1, the film doesn't go back once the defect is undone, but in r²SCAN stays 0.24 eV over where it began.", "At charge −1, in r²SCAN, the highest filled level lies over the conduction edge or within 0.3 eV of it, so in a larger cell the band may take its electrons.", "In r²SCAN, HSE06, DD-PBE0, HISS and relaxed HSE06 it's a shallow donor here, unless the ion can leave its site behind, and this form at −1 is at most metastable."], "note_on_the_runs": "A run of rough relaxations has up to four, with the time of all and the steps of the longest.", "run_times": ["rough r²SCAN relaxations of a search, in our DFT code, 42 runs (162 atoms): 100 to 2,803 s each on 4 vCPUs (AMD EPYC, Intel Xeon).", "relaxations with a learned potential, and not DFT (162 atoms): 6 s on one shared H100.", "r²SCAN relaxation and single point, in our DFT code, 7 runs (162 atoms): 148 to 479 s each on 8 vCPUs (AMD EPYC, Intel Xeon).", "single points in HSE06, DD-PBE0, HISS, with the search for lower states, in our DFT code, 2 runs (162 atoms): 42 to 70 s each on one H100.", "HSE06 relaxation and single point, in our DFT code, 2 runs (162 atoms): 20 to 23 s each on one H100.", "r²SCAN force constants by finite differences, in our DFT code, 4 runs (162 atoms): 185 to 1,212 s each on 8 vCPUs (AMD EPYC, Intel Xeon).", "the molecule Cl₂ in each method, with its modes, in our DFT code (2 atoms): 231 s on 8 vCPUs (Intel Xeon).", "the molecule O₂ in each method, in our DFT code (2 atoms): 44 s on one H200.", "single points in HSE06, DD-PBE0, HISS, with the search for lower states, in our DFT code (162 atoms): 1,016 s on 16 vCPUs (Intel Xeon).", "HSE06 relaxation and single point, in our DFT code (162 atoms): 625 s on 16 vCPUs (Intel Xeon).", "rough r²SCAN relaxations of a search, in our DFT code (162 atoms): 49 s on 8 vCPUs (AMD EPYC).", "single points in HSE06, DD-PBE0, HISS, with the search for lower states, in our DFT code (162 atoms): 38 s on one H200.", "HSE06 relaxation and single point, in our DFT code (162 atoms): 18 s on one H200.", "single points in r²SCAN, HSE06, DD-PBE0, HISS, with the search for lower states, in our DFT code (162 atoms): 113 s on one H200.", "single points in HSE06, with the search for lower states, in our DFT code (162 atoms): 34 s on one H200."]}